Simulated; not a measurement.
{"formula": "CaScMgPt2", "space_group": "I-4m2", "property": "optical response and colour of a metal", "method": {"name": "r²SCAN", "program": "dft", "known_error": "In our tests on 21 metals, its reflectance near 633 nm missed the measured one by 4 percentage points in the median, but by 19 to 28 in copper, TiN and AuAl₂, and in an earlier test by 38 in VN."}, "notes": ["The spectrum is that of independent particles, without local fields or spin–orbit coupling. The free electrons' damping isn't calculated, but taken as 0.1 eV. The transitions between bands are smeared by 0.1 eV, and their lifetimes, which would smooth peaks and dips, are left out.", "A reflectance is a flat surface's at normal incidence, and the colour is that of its mirror reflection in daylight. They and ε are means over polarisations. The film is free-standing and has that mean ε, and the sunlight is AM1.5G. The sphere is far smaller than the wavelength, and a value for a range is a mean over photon energy. The dip is the lowest clear local minimum from 390 to 750 nm, and its place is only rough.", "The lowest plasmon is taken as the first energy at which ε₁ rises through zero with an ε₂ under 2, or under 5 if that zero is sharp. The strongest peak of energy loss can lie far higher. Over 8 eV ε₁ often grazes zero, so the plasmon can be many eV wide, and another zero could have counted. Its energy hasn't been tested against measurement."], "values": {"unscreened_plasma_energy_of_free_electrons_eV": 3.98, "least_unscreened_plasma_energy_over_polarisations_eV": 3.46, "polarisation_of_plasmon_and_onset": "along c", "lowest_plasmon_eV": 10.33, "interband_onset_eV": null, "reflectance_percent": {"450 nm": 40, "550 nm": 44, "633 nm": 44, "650 nm": 46}, "permittivity_at_633_nm": {"ε1": 0.25, "ε2": 11}, "dip_in_reflectance": {"wavelength_nm": 470, "reflectance_percent": 39}, "interband_ε2": {"0.5 eV": 49, "0.75 eV": 31, "1 eV": 21, "1.25 eV": 18, "1.5 eV": 15, "2 eV": 11, "3 eV": 10, "5 eV": 8.2}, "colour_CIELAB": {"L*": 71, "a*": 0, "b*": 3, "C*": 3}, "sunlight_absorbed_by_an_opaque_piece_percent": 47, "daylight_through_a_10_nm_film_percent": 37, "width_of_hyperbolic_range_eV": 0.0, "absorption_of_a_small_sphere_in_water_um2_per_um3": {"400 to 700 nm": 20, "700 to 1350 nm": 8.3}, "mean_interband_ε2_from_800_to_2500_nm": 25}, "structure": {"cell": {"a": 4.26, "c": 11.773}, "sites": [["Ca", "2a", 0, 0, 0], ["Sc", "2c", 0, 0.5, 0.25], ["Mg", "2d", 0, 0.5, 0.75], ["Pt", "4e", 0, 0, 0.3886]], "relaxed_in": "r²SCAN", "starting_structure": "a calculated one from the Alexandria database"}, "ground_state": {"method": "r²SCAN", "program": "dft", "energy_above_hull_meV_per_atom": 75, "magnetic_order": "none"}, "notes_on_the_results": {"notes": ["The free electrons' plasma energy is 3.98 eV (3.5 across c and 4.9 along c). The plasmon is given for light polarised along c, where the crystal conducts best. That polarisation's ε₁ first rises through zero at 1.72 eV, but with an ε₂ of 10 that is too damped to count as a plasmon. The lowest zero that is sharp, or has little loss, is the plasmon at 10.33 eV.", "For light polarised along c, the ε₂ of the transitions between bands is already over 1 at 0.3 eV, the lowest energy that is looked at, so no onset is given. A clear window, in which it stays under 1 just above the plasmon, is looked for only where the plasmon lies under 5 eV.", "At 633 nm, by axis, ε is −1.0 + 9.7i across c and 2.8 + 13i along c.", "Between 0.5 and 5 eV, a small sphere of it in water absorbs with its most prominent peak at 4.76 eV, where its cross-section for each volume is 74 μm² per μm³ and ε is −2.0 + 4.3i for the polarisation that absorbs most. The sphere's plasmon needs ε₁ near −3.5 and a small ε₂.", "From 2.51 eV to 4.51 eV, ε₁ is negative for one polarisation and positive for another, and that is the widest of several such stretches. But to count as hyperbolic it has to be larger in size than ε₂ in both, and no such range is 0.05 eV wide. Within that stretch it comes nearest at 2.96 eV, where ε is 3.0 + 9.0i across c and −2.7 + 14i along c."]}, "run_times": {"this_property": ["r²SCAN single point with independent-particle optics (5 atoms, 576 k-points, 85 bands, k·p interpolation between the k-points): 1.8 min on 4 vCPUs (Intel Xeon)."]}}